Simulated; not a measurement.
{"formula": "HfB12", "space_group": "Fm-3m", "property": "surface energy and work function", "of": {"face": "(1 1 0)", "terminations": ["HfB2, with 5 B at 0.88 Å beneath it as cut", "5 B, with 5 B at 0.86 Å beneath it as cut"]}, "method": {"name": "r²SCAN on a slab", "program": "dft", "known_error": "In our r²SCAN tests, work functions were 0.2 eV too low on average and up to 0.7 (37 faces of 16 crystals), and five elements' mean surface energies within 21% of measurement; compounds' are untested."}, "notes": ["The surface stress is rough: in our test on one face of a metal, it went from 0.8 to 1.9 N/m with the mesh and the thickness.", "The slab's two sides differ, so its energy and stress are their means, and any pair of numbers is in the order of the terminations.", "The slab is bare and stoichiometric. A learned potential (PET-OMat) chose its cut and starting positions, from which r²SCAN relaxed it, with its middle held. A reconstruction may have been missed, and no other thickness was tried.", "The values leave out spin–orbit coupling."], "caution": "Some of these results are doubtful; see the notes after them.", "values": {"mean_surface_energy_J_per_m2": 2.8, "work_function_eV": [4.38, 5.13], "mean_tensile_surface_stress_averaged_over_directions_N_per_m": 1.6, "outer_atoms_move_out_from_slab_middle_A": [{"Hf": -0.37, "B": {"least": -0.46, "greatest": -0.35}}, {"B": {"least": -0.3, "greatest": -0.05}}]}, "structure": {"cell": {"a": 7.373}, "sites": [["Hf", "4a", 0, 0, 0], ["B", "48i", 0.5, 0.1698, 0.1698]], "relaxed_in": "r²SCAN", "starting_structure": "a calculated one from the Materials Project", "slab": {"atoms": 52, "thickness_A": 10.4, "surface_cell": {"a": 5.21, "b": 7.37, "gamma": 90.0}}}, "ground_state": {"method": "r²SCAN", "program": "dft", "energy_above_hull_meV_per_atom": 52, "magnetic_order": "none"}, "notes_on_the_results": {"notes": ["Relaxing forms new B–B bonds of 1.71 Å in place of severed ones.", "The cut breaks 36.4 Hf–B (2.74 Å) and 23.4 B–B (1.67 to 1.77 Å) bonds per nm², for the two new faces together.", "Another cut of this face, which the learned potential puts about as low or lower, wasn't calculated to the end or failed a check."]}, "run_times": {"this_property": ["The learned potential PET-OMat, first guess at the structure, which DFT may not use (13 atoms): 9 s on 4 vCPUs (AMD EPYC).", "The learned potential PET-OMat, screening and relaxations of candidate slabs, 3 runs (at most 112 atoms): from 81 s (1 face) to 3.7 min (7 faces) on 16 vCPUs, summing to 7.3 min.", "r²SCAN relaxation in a fixed cell, 4 runs (cell with vacuum): from 29 s (39 atoms, 49 k-points, 5 steps) to 12 min (52 atoms, 35 k-points, 20 steps) on 16 vCPUs (AMD EPYC), summing to 24 min.", "r²SCAN single point, 6 runs: from 13 s (39 atoms, 121 k-points, cell with vacuum) to 93 s (104 atoms, 44 k-points, cell with vacuum) on 16 vCPUs (AMD EPYC), summing to 5.8 min.", "r²SCAN single point, 2 runs (13 atoms): 24 s (1,936 k-points) and 51 s (2,200 k-points) on 4 vCPUs (AMD EPYC).", "Together these used 10 vCPU-hours.", "These runs were for 4 cuts of its faces together."]}}